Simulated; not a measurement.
{"formula": "Fr3AuSn4", "space_group": "Pmmn", "property": "electric field gradients and quadrupole couplings", "method": {"name": "r²SCAN", "program": "dft", "known_error": "These runs use's own PAW data, which differ from the ground state's."}, "notes": ["The gradients are for atoms at rest. Vzz is the tensor's principal value of largest size. A coupling is the size of eQVzz/h, for the isotope's tabulated quadrupole moment Q (Stone, IAEA, INDC(NDS)-0833, 2021). A site's number counts its element's sites in the structure's order.", "Spin–orbit coupling is left out, which can move the gradients at and beside Au and Sn. In our tests it moved some heavy elements' by next to nothing, and Bi's in Bi₂Se₃ by over half.", "We haven't compared a gradient at Fr1 and Fr2 with measurement, so the known error doesn't cover it.", "The remaining notes are on the crystal's structure and ground state.", "Nearly all the compounds of Fr from which the hull is built are copies of like elements' compounds, so a missing competing phase is likelier than usual.", "In an intermetallic compound, boride, carbide or silicide of a transition metal, the gap in r²SCAN can be too wide as well as too narrow."], "values": {"sites": {"Fr1": {"Vzz_1e21_V_per_m2": 29.0, "asymmetry": 0.68}, "Fr2": {"Vzz_1e21_V_per_m2": -16.1, "asymmetry": 0.13}, "Au": {"Vzz_1e21_V_per_m2": -40.8, "asymmetry": 0.1, "Vzz_axis": "along c", "isotope": "197Au", "quadrupole_coupling_size_MHz": 539, "highest_NQR_line_MHz": 270}, "Sn1": {"Vzz_1e21_V_per_m2": 6.6, "asymmetry": 0.1}, "Sn2": {"Vzz_1e21_V_per_m2": 5.74, "asymmetry": 0.29}}}, "structure": {"origin_choice": 2, "cell": {"a": 7.718, "b": 14.175, "c": 6.68}, "sites": [["Fr", "2a", 0.25, 0.25, 0.0546], ["Fr", "4e", 0.25, 0.0109, 0.6626], ["Au", "2b", 0.25, 0.75, 0.8093], ["Sn", "4e", 0.25, 0.6412, 0.1611], ["Sn", "4f", 0.5501, 0.25, 0.5436]], "relaxed_in": "r²SCAN", "starting_structure": "a guess, made by putting other elements into another crystal's structure, with its cell estimated from like compounds, by learned potentials and a fit to DFT's volumes"}, "ground_state": {"method": "r²SCAN", "program": "dft", "energy_above_hull_meV_per_atom": 0, "magnetic_order": "none"}, "notes_on_the_results": {"notes": ["By Löwdin's projections in the DFT code, Au's d orbitals hold 9.74 electrons, and dxy + dx²−y² − (dxz + dyz)/2 − dz² is +0.11, with z along the axis of Vzz. These counts move charge from anions to cations, so they compare only between sites with like neighbours, and to about 0.03 electron. A positive imbalance makes Vzz more positive, but uneven p orbitals, which aren't counted, often outweigh it.", "The gradient at Au is less sure than the known error says. Those of linear gold(I) were 11 to 38% too small, and those of square-planar gold(III) up to 1.9 mm/s off, most of all where the measured one is near zero."]}, "run_times": {"this_property": ["r²SCAN single point with electric field gradients (16 atoms, 60 k-points): 55 s on 4 vCPUs (Intel Xeon).", "r²SCAN single point (16 atoms, 60 k-points): 2.0 min on 4 vCPUs (Intel Xeon).", "Together these used 12 vCPU-minutes."]}}